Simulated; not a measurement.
{"formula": "K2Mg(SO4)2·6H2O", "space_group": "P2_1/c", "property": "orbital make-up of the electronic states", "method": {"name": "r²SCAN, with Löwdin's projections of the states", "program": "our DFT code", "known_error": "In our tests on 61 crystals, our DFT code and VASP agreed within 0.05 eV on a centre and 1 point on a share nine times in ten, but another choice of orbitals often changes a share by 10 to 60% of itself, and typically moves a centre by 0.1 eV, or by 0.3 for an early metal's d and 0.7 for a metal's p."}, "notes": ["Our DFT code projects the states on free atoms' orbitals, made orthogonal by Löwdin's method, and our own script averages over energy, so counts and shares are approximate.", "A shell's centre is the mean energy of the middle 80% of its filled states, over all its element's atoms, and its marks are the means around their 10% and 90% points. Its count includes its share of the bonds, so a formally empty shell has one too.", "What a shell has below the lowest energy that is counted, as in the 2s bands of N, O and F, is left out, so its count can be short.", "Energies are from the valence-band top, and states are counted down to −12 eV, or −17 for K 3p. A shell may have gaps between its marks, so its centre is a mean and needn't be a level. Weight in a distant band can pull a mark far out, and the centre too.", "The shares of the highest filled and the lowest empty state are means over any states that are degenerate with them. Those within 0.3 eV can differ, since a flatter band nearby can outweigh that state.", "The remaining notes are on the crystal's structure and ground state.", "The gap in r²SCAN is typically 20 to 30% too narrow, by our tests."], "caution": "Some of these results are doubtful; see the notes after them.", "values": {"filled_shells": {"K 3p": {"electrons_per_atom": 6.0, "centre_eV": -10.95, "lower_mark_eV": -11.0, "upper_mark_eV": -10.9}, "H 1s": {"electrons_per_atom": 0.4, "centre_eV": -6.72, "lower_mark_eV": -8.0, "upper_mark_eV": -4.0}, "S 3p": {"electrons_per_atom": 1.2, "centre_eV": -5.52, "lower_mark_eV": -6.9, "upper_mark_eV": -3.7}, "O 2p": {"electrons_per_atom": 5.0, "centre_eV": -2.87, "lower_mark_eV": -6.8, "upper_mark_eV": -0.2}}, "shares_within_0.3_eV_of_the_valence_band_top_percent": {"O 2p": 99, "the rest": 1}, "shares_within_0.3_eV_of_the_conduction_band_bottom_percent": {"H 1s": 15, "O 2p": 3, "the rest": 82}, "shares_of_the_highest_filled_state_percent": {"O 2p": 99, "the rest": 1}, "shares_of_the_lowest_empty_state_percent": {"H 1s": 15, "O 2p": 2, "the rest": 84}}, "structure": {"cell": {"a": 6.131, "b": 12.131, "c": 9.009, "beta": 104.36}, "sites": [["K", "4e", 0.3408, 0.1582, 0.6329], ["Mg", "2a", 0, 0, 0], ["H", "4e", 0.0048, 0.6914, 0.6426], ["H", "4e", 0.0751, 0.6014, 0.7694], ["H", "4e", 0.0906, 0.1235, 0.2519], ["H", "4e", 0.3217, 0.0859, 0.2218], ["H", "4e", 0.3362, 0.6453, 0.5261], ["H", "4e", 0.342, 0.5605, 0.3959], ["S", "4e", 0.2791, 0.6337, 0.088], ["O", "4e", 0.0289, 0.1157, 0.8314], ["O", "4e", 0.0554, 0.6708, 0.1058], ["O", "4e", 0.1676, 0.1086, 0.1711], ["O", "4e", 0.2536, 0.5757, 0.9407], ["O", "4e", 0.296, 0.5694, 0.4918], ["O", "4e", 0.3841, 0.5573, 0.2146], ["O", "4e", 0.4305, 0.7303, 0.0951]], "relaxed_in": "r²SCAN", "starting_structure": "a measured one from the Crystallography Open Database"}, "ground_state": {"method": "r²SCAN", "program": "our DFT code", "energy_above_hull_meV_per_atom": 0, "magnetic_order": "none"}, "notes_on_the_results": {"notes": ["The highest energy at which K 3p holds most of the states is −10.91 eV, and the next band begins 2.00 eV above that.", "The rest of the states lies in shells that aren't named, such as most elements' outer s, or in no orbital, as between the atoms. At the conduction-band bottom it is so large that the named shells are a poor description. Most metals' empty p shells aren't projected on, so their neighbours' counts and shares take in part of that weight."]}, "run_times": {"this_property": ["Our DFT code, r²SCAN single point with density of states (62 atoms, 45 k-points, 350-point k-mesh for the density of states): 2.2 min on 16 vCPUs (AMD EPYC)."]}}